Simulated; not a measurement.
{"material": "monolayer MoTe₂ on Y(0001)", "family": "contacts to monolayer semiconductors", "design": {"channel": "MoTe2", "contact": "Y", "face": null}, "system": "monolayer MoTe₂ on Y(0001)", "channel": "MoTe₂", "contact": "Y", "contact_structure": "hcp", "contact_face": "(0001)", "method": "One unstrained sheet on a slab of the contact, relaxed in r²SCAN+rVV10 by our DFT code, with 0.1 eV of Gaussian smearing, from a structure that the learned potential PET-MAD had chosen and relaxed. The free sheet's HSE06 band edges, with spin–orbit shifts from r²SCAN in VASP, are placed by the electrostatic potential at the sheet's innermost atoms. The values are the cells' weighted mean.", "check_against_measurements": {"summary": "Against published spectra of 18 monolayers on clean conductors (such as those of Bruix et al.), hole barriers were 0.20 eV off (root mean square, and 0.64 at worst), and the change from one channel to another 0.13 eV off, while three monolayer transistors' electron barriers (Xing et al. and Liu et al.) were 0.16 to 0.63 eV under the calculated ones. The change from one contact to another is much less sure: in those spectra it was 0.23 eV off, no better than predicting no change (0.20), and in devices, mostly of thicker flakes that were calculated as one sheet, it was 0.34 eV off against 0.42, a gain that rests on one laboratory's series, with only 5 of 14 large calculated changes measured at half their size or more. One more measured contact gave no result, as its relaxation didn't settle. A later comparison, with one spectrum each of MoSSe, WSSe, PtTe₂, phosphorene, arsenene and PbI₂ (such as that of Sakano et al.), was worse: their hole barriers were 0.38 eV off (0.73 for phosphorene), and a change of channel 0.41 eV, against 0.73 for predicting none. Beyond those, only the dichalcogenides of Mo and W, PtSe₂, InSe and GaSe were compared. The other properties, the metallic compounds and most of the other contacts weren't.", "properties": {"electron barrier": {"bar": "missed, with an error of 0.23 eV in a change of contact in spectra, against 0.20 for predicting no change, though it met the bar in devices and, over all the spectra, for a change of channel", "least_change_taken_as_resolved": "0.45 eV"}, "hole barrier": {"bar": "missed, with an error of 0.23 eV in a change of contact in spectra, against 0.20 for predicting no change, though it met the bar in devices and, over all the spectra, for a change of channel", "least_change_taken_as_resolved": "0.45 eV"}}, "failed": {"a barrier's change between two contacts, against spectra": "an error in a change of 0.23 eV, against a bar of 0.40 and 0.20 for predicting no change, though it beat that against devices"}}, "limits": "This is an ideal, clean and static contact to an undoped sheet, unlike a metal that is evaporated straight onto one. The free sheet's edges are moved rigidly, which leaves out the contact's screening of the gap and the mixing of their states. Barriers read from transistors can be far lower. Only pure Fe, Co and Ni have spin, and no charge density wave is looked for. The sheet can shift one thin slab's work function by up to about 0.3 eV.", "caution": "Some of these results are doubtful; see the notes after them.", "definitions": "The electron barrier is the sheet's conduction edge less the Fermi level, and the hole barrier the Fermi level less its valence edge. The spacing is between the two facing planes of atoms. The work of separation parts the two without letting either relax.", "free_sheet": {"structure": "2H", "lattice_A": [3.539, 3.539], "ionisation_energy_eV": 5.079, "electron_affinity_eV": 3.703}, "values": {"electron_barrier_eV": 0.703, "hole_barrier_eV": 0.673, "work_function_of_slab_underside_eV": 3.316, "vacuum_level_change_on_adding_sheet_eV": 1.064, "rigid_work_of_separation_J_per_m2": 1.76, "spacing_between_outer_planes_A": 2.647}, "cells": [{"contact_thickness": "4 planes", "contact_strains": [0.004, 0.004], "area_A2": 140.99, "weight": 0.5, "values": {"electron_barrier_eV": 0.703, "hole_barrier_eV": 0.673, "work_function_of_slab_underside_eV": 3.314, "vacuum_level_change_on_adding_sheet_eV": 1.066, "rigid_work_of_separation_J_per_m2": 1.75, "spacing_between_outer_planes_A": 2.646}, "largest_force_eV_per_A": 0.029, "structure_from_learned_potential": {"cell_A": [[-3.539, 12.259, 0.0], [-8.847, -9.194, 0.0], [0.0, 0.0, 28.767]], "symbols": ["Mo", "Te", "Te", "Mo", "Te", "Te", "Mo", "Te", "Te", "Mo", "Te", "Te", "Mo", "Te", "Te", "Mo", "Te", "Te", "Mo", "Te", "Te", "Mo", "Te", "Te", "Mo", "Te", "Te", "Mo", "Te", "Te", "Mo", "Te", "Te", "Mo", "Te", "Te", "Mo", "Te", "Te", "Y", "Y", "Y", "Y", "Y", "Y", "Y", "Y", "Y", "Y", "Y", "Y", "Y", "Y", "Y", "Y", "Y", "Y", "Y", "Y", "Y", "Y", "Y", "Y", "Y", "Y", "Y", "Y", "Y", "Y", "Y", "Y", "Y", "Y", "Y", "Y", "Y", "Y", "Y", "Y", "Y", "Y", "Y", "Y", "Y", "Y", "Y", "Y"], "positions_A": [[-8.079, -7.124, 19.901], [-8.374, -5.054, 21.667], [-8.314, -5.002, 18.207], [-10.202, -3.933, 19.854], [-10.055, -2.026, 21.767], [-9.958, -1.956, 17.921], [-11.609, -0.93, 19.839], [-11.792, 1.014, 21.704], [-11.792, 1.014, 17.896], [-6.486, -4.101, 19.973], [-6.367, -1.983, 21.663], [-6.353, -2.06, 18.212], [-8.312, -1.203, 19.902], [-8.221, 1.048, 21.47], [-8.243, 0.989, 18.216], [-10.204, 2.147, 19.837], [-10.03, 4.035, 21.764], [-10.138, 4.089, 17.918], [-4.486, -0.947, 19.852], [-4.658, 1.052, 21.666], [-4.59, 0.944, 17.811], [-6.248, 2.116, 19.766], [-6.483, 4.011, 21.66], [-6.608, 4.009, 17.813], [-8.308, 4.867, 19.851], [-8.248, 7.005, 21.663], [-8.321, 7.036, 18.204], [-1.181, -1.234, 19.836], [-1.229, 1.025, 21.468], [-1.164, 1.038, 18.216], [-3.142, 2.205, 19.766], [-3.009, 4.112, 21.665], [-2.942, 4.228, 17.814], [-4.767, 4.856, 19.766], [-4.703, 7.097, 21.469], [-4.742, 7.15, 18.216], [-6.608, 8.307, 19.9], [-6.442, 10.227, 21.764], [-6.436, 10.111, 17.92], [0.056, 0.005, 15.411], [-1.732, 5.968, 15.258], [-2.648, 2.358, 15.501], [-3.691, -0.964, 15.26], [-4.402, -4.509, 15.275], [-4.446, 8.721, 15.407], [-5.13, 5.208, 15.504], [-6.361, 1.634, 15.502], [-7.151, -2.066, 15.278], [-7.895, -5.672, 15.274], [-8.715, 4.203, 15.264], [-9.745, 0.463, 15.408], [-5.013, 10.726, 12.593], [-3.244, 4.597, 12.593], [-4.129, 1.022, 12.593], [-5.013, -2.554, 12.593], [-9.437, 6.129, 12.593], [-5.898, 7.151, 12.593], [-6.783, 3.576, 12.593], [-7.667, 0.0, 12.593], [-8.552, -3.576, 12.593], [-9.437, -7.151, 12.593], [-10.322, 2.554, 12.593], [-11.206, -1.022, 12.593], [0.0, 0.0, 9.726], [-1.769, 6.129, 9.726], [-2.654, 2.554, 9.726], [-3.539, -1.022, 9.726], [-4.424, -4.597, 9.726], [-4.424, 8.683, 9.726], [-5.308, 5.108, 9.726], [-6.193, 1.532, 9.726], [-7.078, -2.043, 9.726], [-7.962, -5.619, 9.726], [-8.847, 4.086, 9.726], [-9.732, 0.511, 9.726], [-5.013, 10.726, 7.0], [-3.244, 4.597, 7.0], [-4.129, 1.022, 7.0], [-5.013, -2.554, 7.0], [-9.437, 6.129, 7.0], [-5.898, 7.151, 7.0], [-6.783, 3.576, 7.0], [-7.667, 0.0, 7.0], [-8.552, -3.576, 7.0], [-9.437, -7.151, 7.0], [-10.322, 2.554, 7.0], [-11.206, -1.022, 7.0]]}, "structure_after_dft": {"cell_A": [[-3.539, 12.259, 0.0], [-8.847, -9.194, 0.0], [0.0, 0.0, 28.767]], "symbols": ["Mo", "Te", "Te", "Mo", "Te", "Te", "Mo", "Te", "Te", "Mo", "Te", "Te", "Mo", "Te", "Te", "Mo", "Te", "Te", "Mo", "Te", "Te", "Mo", "Te", "Te", "Mo", "Te", "Te", "Mo", "Te", "Te", "Mo", "Te", "Te", "Mo", "Te", "Te", "Mo", "Te", "Te", "Y", "Y", "Y", "Y", "Y", "Y", "Y", "Y", "Y", "Y", "Y", "Y", "Y", "Y", "Y", "Y", "Y", "Y", "Y", "Y", "Y", "Y", "Y", "Y", "Y", "Y", "Y", "Y", "Y", "Y", "Y", "Y", "Y", "Y", "Y", "Y", "Y", "Y", "Y", "Y", "Y", "Y", "Y", "Y", "Y", "Y", "Y", "Y"], "positions_A": [[-7.975, -7.19, 19.908], [-8.376, -5.079, 21.638], [-8.316, -5.017, 18.235], [-10.193, -3.825, 19.86], [-10.099, -2.01, 21.853], [-10.011, -1.912, 17.85], [-11.638, -1.045, 19.87], [-11.796, 1.02, 21.65], [-11.796, 1.021, 18.026], [-6.486, -4.092, 19.974], [-6.399, -1.959, 21.637], [-6.374, -2.04, 18.239], [-8.429, -1.249, 19.908], [-8.184, 0.998, 21.499], [-8.201, 0.962, 18.209], [-10.085, 2.186, 19.871], [-10.018, 4.004, 21.852], [-10.145, 4.03, 17.852], [-4.407, -0.999, 19.861], [-4.706, 1.022, 21.668], [-4.634, 0.939, 17.855], [-6.283, 2.166, 19.797], [-6.492, 4.074, 21.661], [-6.599, 4.053, 17.86], [-8.396, 4.832, 19.861], [-8.223, 7.031, 21.64], [-8.306, 7.051, 18.234], [-1.276, -1.146, 19.87], [-1.197, 1.094, 21.499], [-1.156, 1.097, 18.208], [-3.162, 2.148, 19.796], [-2.952, 4.094, 21.66], [-2.917, 4.197, 17.86], [-4.707, 4.869, 19.796], [-4.772, 7.099, 21.498], [-4.795, 7.133, 18.208], [-6.597, 8.433, 19.908], [-6.422, 10.262, 21.851], [-6.381, 10.139, 17.853], [0.001, -0.021, 15.439], [-1.726, 5.86, 15.286], [-2.673, 2.324, 15.518], [-3.79, -0.926, 15.286], [-4.37, -4.479, 15.321], [-4.404, 8.693, 15.439], [-5.099, 5.204, 15.52], [-6.381, 1.664, 15.518], [-7.206, -2.057, 15.324], [-7.885, -5.724, 15.322], [-8.635, 4.257, 15.287], [-9.749, 0.52, 15.439], [-5.013, 10.726, 12.579], [-3.244, 4.597, 12.579], [-4.129, 1.022, 12.579], [-5.013, -2.554, 12.579], [-9.437, 6.129, 12.579], [-5.898, 7.151, 12.579], [-6.783, 3.576, 12.579], [-7.667, 0.0, 12.579], [-8.552, -3.576, 12.579], [-9.437, -7.151, 12.579], [-10.322, 2.554, 12.579], [-11.206, -1.022, 12.579], [0.0, 0.0, 9.723], [-1.769, 6.129, 9.723], [-2.654, 2.554, 9.723], [-3.539, -1.022, 9.723], [-4.424, -4.597, 9.723], [-4.424, 8.683, 9.723], [-5.308, 5.108, 9.723], [-6.193, 1.532, 9.723], [-7.078, -2.043, 9.723], [-7.962, -5.619, 9.723], [-8.847, 4.086, 9.723], [-9.732, 0.511, 9.723], [-5.013, 10.726, 6.932], [-3.244, 4.597, 6.932], [-4.129, 1.022, 6.932], [-5.013, -2.554, 6.932], [-9.437, 6.129, 6.932], [-5.898, 7.151, 6.932], [-6.783, 3.576, 6.932], [-7.667, 0.0, 6.932], [-8.552, -3.576, 6.932], [-9.437, -7.151, 6.932], [-10.322, 2.554, 6.932], [-11.206, -1.022, 6.932]]}}, {"contact_thickness": "5 planes", "contact_strains": [0.004, 0.004], "area_A2": 140.99, "weight": 0.5, "values": {"electron_barrier_eV": 0.703, "hole_barrier_eV": 0.673, "work_function_of_slab_underside_eV": 3.319, "vacuum_level_change_on_adding_sheet_eV": 1.061, "rigid_work_of_separation_J_per_m2": 1.77, "spacing_between_outer_planes_A": 2.648}, "largest_force_eV_per_A": 0.011, "structure_from_learned_potential": {"cell_A": [[-3.539, 12.259, 0.0], [-8.847, -9.194, 0.0], [0.0, 0.0, 31.611]], "symbols": ["Mo", "Te", "Te", "Mo", "Te", "Te", "Mo", "Te", "Te", "Mo", "Te", "Te", "Mo", "Te", "Te", "Mo", "Te", "Te", "Mo", "Te", "Te", "Mo", "Te", "Te", "Mo", "Te", "Te", "Mo", "Te", "Te", "Mo", "Te", "Te", "Mo", "Te", "Te", "Mo", "Te", "Te", "Y", "Y", "Y", "Y", "Y", "Y", "Y", "Y", "Y", "Y", "Y", "Y", "Y", "Y", "Y", "Y", "Y", "Y", "Y", "Y", "Y", "Y", "Y", "Y", "Y", "Y", "Y", "Y", "Y", "Y", "Y", "Y", "Y", "Y", "Y", "Y", "Y", "Y", "Y", "Y", "Y", "Y", "Y", "Y", "Y", "Y", "Y", "Y", "Y", "Y", "Y", "Y", "Y", "Y", "Y", "Y", "Y", "Y", "Y", "Y"], "positions_A": [[-18.686, -2.973, 22.681], [-18.866, -1.027, 24.545], [-18.867, -1.028, 20.739], [-20.639, -0.207, 22.68], [-20.686, 2.052, 24.312], [-20.621, 2.066, 21.058], [-22.601, 3.229, 22.608], [-22.472, 5.132, 24.511], [-22.407, 5.25, 20.654], [-17.277, 0.106, 22.679], [-17.102, 1.989, 24.611], [-17.211, 2.045, 20.758], [-18.685, 3.089, 22.745], [-18.986, 5.167, 24.504], [-18.928, 5.217, 21.061], [-20.828, 6.284, 22.696], [-20.669, 8.191, 24.606], [-20.574, 8.259, 20.764], [-15.381, 2.814, 22.693], [-15.318, 4.957, 24.504], [-15.39, 4.987, 21.052], [-17.089, 6.123, 22.817], [-16.979, 8.231, 24.513], [-16.964, 8.15, 21.044], [-18.918, 9.005, 22.743], [-18.834, 11.258, 24.31], [-18.856, 11.199, 21.06], [-11.842, 2.811, 22.61], [-11.776, 5.052, 24.314], [-11.816, 5.105, 21.058], [-13.676, 6.264, 22.744], [-13.514, 8.185, 24.605], [-13.508, 8.069, 20.765], [-15.106, 9.259, 22.694], [-15.27, 11.265, 24.504], [-15.203, 11.157, 20.657], [-16.863, 12.331, 22.608], [-17.097, 14.222, 24.506], [-17.221, 14.22, 20.653], [0.178, 0.1, 18.345], [-1.92, 6.186, 18.106], [-2.636, 2.642, 18.122], [-3.404, -0.906, 18.105], [-4.436, -4.645, 18.253], [-4.588, 8.781, 18.346], [-5.382, 5.086, 18.117], [-6.127, 1.479, 18.125], [-7.02, -2.036, 18.254], [-7.986, -5.58, 18.251], [-8.812, 3.926, 18.101], [-9.723, 0.317, 18.341], [-5.013, 10.726, 15.438], [-3.244, 4.597, 15.438], [-4.129, 1.022, 15.438], [-5.013, -2.554, 15.438], [-9.437, 6.129, 15.438], [-5.898, 7.151, 15.438], [-6.783, 3.576, 15.438], [-7.667, 0.0, 15.438], [-8.552, -3.576, 15.438], [-9.437, -7.151, 15.438], [-10.322, 2.554, 15.438], [-11.206, -1.022, 15.438], [0.0, 0.0, 12.576], [-1.769, 6.129, 12.576], [-2.654, 2.554, 12.576], [-3.539, -1.022, 12.576], [-4.424, -4.597, 12.576], [-4.424, 8.683, 12.576], [-5.308, 5.108, 12.576], [-6.193, 1.532, 12.576], [-7.078, -2.043, 12.576], [-7.962, -5.619, 12.576], [-8.847, 4.086, 12.576], [-9.732, 0.511, 12.576], [-5.013, 10.726, 9.725], [-3.244, 4.597, 9.725], [-4.129, 1.022, 9.725], [-5.013, -2.554, 9.725], [-9.437, 6.129, 9.725], [-5.898, 7.151, 9.725], [-6.783, 3.576, 9.725], [-7.667, 0.0, 9.725], [-8.552, -3.576, 9.725], [-9.437, -7.151, 9.725], [-10.322, 2.554, 9.725], [-11.206, -1.022, 9.725], [0.0, 0.0, 7.0], [-1.769, 6.129, 7.0], [-2.654, 2.554, 7.0], [-3.539, -1.022, 7.0], [-4.424, -4.597, 7.0], [-4.424, 8.683, 7.0], [-5.308, 5.108, 7.0], [-6.193, 1.532, 7.0], [-7.078, -2.043, 7.0], [-7.962, -5.619, 7.0], [-8.847, 4.086, 7.0], [-9.732, 0.511, 7.0]]}, "structure_after_dft": {"cell_A": [[-3.539, 12.259, 0.0], [-8.847, -9.194, 0.0], [0.0, 0.0, 31.611]], "symbols": ["Mo", "Te", "Te", "Mo", "Te", "Te", "Mo", "Te", "Te", "Mo", "Te", "Te", "Mo", "Te", "Te", "Mo", "Te", "Te", "Mo", "Te", "Te", "Mo", "Te", "Te", "Mo", "Te", "Te", "Mo", "Te", "Te", "Mo", "Te", "Te", "Mo", "Te", "Te", "Mo", "Te", "Te", "Y", "Y", "Y", "Y", "Y", "Y", "Y", "Y", "Y", "Y", "Y", "Y", "Y", "Y", "Y", "Y", "Y", "Y", "Y", "Y", "Y", "Y", "Y", "Y", "Y", "Y", "Y", "Y", "Y", "Y", "Y", "Y", "Y", "Y", "Y", "Y", "Y", "Y", "Y", "Y", "Y", "Y", "Y", "Y", "Y", "Y", "Y", "Y", "Y", "Y", "Y", "Y", "Y", "Y", "Y", "Y", "Y", "Y", "Y", "Y"], "positions_A": [[-18.715, -3.093, 22.707], [-18.87, -1.024, 24.484], [-18.87, -1.024, 20.864], [-20.739, -0.124, 22.707], [-20.656, 2.115, 24.335], [-20.616, 2.119, 21.045], [-22.62, 3.174, 22.633], [-22.416, 5.116, 24.501], [-22.381, 5.219, 20.695], [-17.156, 0.144, 22.707], [-17.093, 1.958, 24.693], [-17.222, 1.984, 20.687], [-18.585, 3.022, 22.745], [-18.991, 5.138, 24.474], [-18.933, 5.198, 21.076], [-20.815, 6.39, 22.698], [-20.713, 8.204, 24.692], [-20.627, 8.302, 20.687], [-15.472, 2.775, 22.698], [-15.299, 4.984, 24.472], [-15.38, 5.003, 21.078], [-17.102, 6.127, 22.812], [-17.011, 8.259, 24.473], [-16.988, 8.178, 21.076], [-19.047, 8.965, 22.744], [-18.797, 11.212, 24.336], [-18.814, 11.176, 21.045], [-11.782, 2.824, 22.634], [-11.849, 5.054, 24.336], [-11.872, 5.087, 21.045], [-13.669, 6.395, 22.744], [-13.495, 8.218, 24.693], [-13.452, 8.093, 20.686], [-15.013, 9.211, 22.697], [-15.32, 11.236, 24.499], [-15.248, 11.155, 20.696], [-16.9, 12.386, 22.633], [-17.105, 14.289, 24.501], [-17.212, 14.267, 20.694], [0.205, 0.095, 18.351], [-2.015, 6.223, 18.122], [-2.602, 2.668, 18.16], [-3.332, -0.855, 18.122], [-4.44, -4.59, 18.276], [-4.607, 8.812, 18.352], [-5.434, 5.097, 18.159], [-6.121, 1.429, 18.158], [-7.073, -2.062, 18.276], [-7.948, -5.607, 18.275], [-8.806, 3.826, 18.121], [-9.749, 0.285, 18.352], [-5.013, 10.726, 15.426], [-3.244, 4.597, 15.426], [-4.129, 1.022, 15.426], [-5.013, -2.554, 15.426], [-9.437, 6.129, 15.426], [-5.898, 7.151, 15.426], [-6.783, 3.576, 15.426], [-7.667, 0.0, 15.426], [-8.552, -3.576, 15.426], [-9.437, -7.151, 15.426], [-10.322, 2.554, 15.426], [-11.206, -1.022, 15.426], [0.0, 0.0, 12.581], [-1.769, 6.129, 12.581], [-2.654, 2.554, 12.581], [-3.539, -1.022, 12.581], [-4.424, -4.597, 12.581], [-4.424, 8.683, 12.581], [-5.308, 5.108, 12.581], [-6.193, 1.532, 12.581], [-7.078, -2.043, 12.581], [-7.962, -5.619, 12.581], [-8.847, 4.086, 12.581], [-9.732, 0.511, 12.581], [-5.013, 10.726, 9.725], [-3.244, 4.597, 9.725], [-4.129, 1.022, 9.725], [-5.013, -2.554, 9.725], [-9.437, 6.129, 9.725], [-5.898, 7.151, 9.725], [-6.783, 3.576, 9.725], [-7.667, 0.0, 9.725], [-8.552, -3.576, 9.725], [-9.437, -7.151, 9.725], [-10.322, 2.554, 9.725], [-11.206, -1.022, 9.725], [0.0, 0.0, 6.948], [-1.769, 6.129, 6.948], [-2.654, 2.554, 6.948], [-3.539, -1.022, 6.948], [-4.424, -4.597, 6.948], [-4.424, 8.683, 6.948], [-5.308, 5.108, 6.948], [-6.193, 1.532, 6.948], [-7.078, -2.043, 6.948], [-7.962, -5.619, 6.948], [-8.847, 4.086, 6.948], [-9.732, 0.511, 6.948]]}}], "notes_on_the_results": {"notes": ["the sheet is chemically bound, by over 1 J/m², so mixed states may lie in its gap, and the barriers only say where the free sheet's edges would lie"]}, "run_times": ["starting structure from the learned potential PET-MAD, 2 runs (87 to 99 atoms): 43 to 44 s each on 16 vCPUs (Intel Xeon).", "r²SCAN+rVV10 relaxation in our DFT code (87 atoms): 1,443 s on 16 vCPUs (AMD EPYC).", "r²SCAN+rVV10 single point in our DFT code, 2 runs (87 to 99 atoms): 150 to 169 s each on 60 vCPUs (AMD EPYC).", "r²SCAN+rVV10 single points on the whole and its two parts in our DFT code (87 atoms): 340 s on 16 vCPUs (AMD EPYC).", "r²SCAN+rVV10 relaxation in our DFT code (99 atoms): 760 s on 60 vCPUs (AMD EPYC).", "r²SCAN+rVV10 single points on the whole and its two parts in our DFT code (99 atoms): 306 s on 60 vCPUs (AMD EPYC)."]}